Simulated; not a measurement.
{"formula": "BaMg2GaGe", "space_group": "I4mm", "property": "orbital make-up of the electronic states", "method": {"name": "r²SCAN, with Löwdin's projections of the states", "program": "our DFT code", "known_error": "In our tests on 61 crystals, our DFT code and VASP agreed within 0.05 eV on a centre and 1 point on a share nine times in ten, but another choice of orbitals often changes a share by 10 to 60% of itself, and typically moves a centre by 0.1 eV, or by 0.3 for an early metal's d and 0.7 for a metal's p."}, "notes": ["Our DFT code projects the states on free atoms' orbitals, made orthogonal by Löwdin's method, and our own script averages over energy, so counts and shares are approximate.", "A shell's centre is the mean energy of the middle 80% of its filled states, over all its element's atoms, and its marks are the means around their 10% and 90% points. Its count includes its share of the bonds, so a formally empty shell has one too.", "Energies are from the Fermi level, and states are counted down to −17 eV. A shell may have gaps between its marks, so its centre is a mean and needn't be a level. Weight in a distant band can pull a mark far out, and the centre too.", "Densities of states are of both spins, and are converged to about 5%, except beside narrow peaks and in dips. Those at the Fermi level are averaged over about 0.1 eV, so beside a steep edge they take in its tail.", "The rest of the states lies in shells that aren't named, such as most elements' outer s, or in no orbital, as between the atoms. Most metals' empty p shells aren't projected on, so their neighbours' counts and shares take in part of that weight.", "The empty d shell of Ba is projected on for the shares, and not for the counts.", "The d shell of Ba is wide enough to take in part of the neighbours' states, so its weight at the Fermi level can be too high.", "These states are calculated without spin–orbit coupling, which would split Ba 5p."], "values": {"filled_shells": {"Ba 5p": {"electrons_per_atom": 6.0, "centre_eV": -13.63, "lower_mark_eV": -13.8, "upper_mark_eV": -13.1}, "Ga 4s": {"electrons_per_atom": 1.5, "centre_eV": -6.12, "lower_mark_eV": -8.3, "upper_mark_eV": -2.7}, "Ga 4p": {"electrons_per_atom": 3.2, "centre_eV": -1.75, "lower_mark_eV": -5.5, "upper_mark_eV": -0.3}, "Ge 4s": {"electrons_per_atom": 1.6, "centre_eV": -8.32, "lower_mark_eV": -9.0, "upper_mark_eV": -4.5}, "Ge 4p": {"electrons_per_atom": 4.0, "centre_eV": -2.08, "lower_mark_eV": -4.6, "upper_mark_eV": -0.8}}, "states_at_the_fermi_level_per_eV_per_atom": 0.3, "mean_states_per_eV_per_atom_in_ranges_from_the_fermi_level": {"−1.5 to 0 eV": 0.53, "−0.3 to 0 eV": 0.33, "0 to 0.3 eV": 0.29, "0 to 1.5 eV": 0.35}, "shares_at_the_fermi_level_percent": {"Ga 4p": 47, "Ba 5d": 23, "Ge 4p": 17, "Ge 4s": 1, "Ga 4s": 1, "the rest": 11}, "states_at_the_fermi_level_per_eV_per_atom_of_its_element": {"Ba 5d": 0.34, "Ga 4s": 0.018, "Ga 4p": 0.69, "Ge 4s": 0.018, "Ge 4p": 0.25}}, "structure": {"cell": {"a": 4.653, "c": 11.64}, "sites": [["Ba", "2a", 0, 0, 0], ["Mg", "4b", 0, 0.5, 0.2467], ["Ga", "2a", 0, 0, 0.3859], ["Ge", "2a", 0, 0, 0.6084]], "relaxed_in": "r²SCAN", "starting_structure": "a calculated one from the Open Quantum Materials Database"}, "ground_state": {"method": "r²SCAN", "program": "our DFT code", "energy_above_hull_meV_per_atom": 0, "magnetic_order": "none"}, "notes_on_the_results": {"notes": ["Within 1.5 eV of the Fermi level the density of states, per eV and atom and averaged over about 0.1 eV, is highest (0.95) at −1.30 eV. It stays above half of that from −1.83 to −0.83 eV, which reaches beyond those 1.5 eV. Within 1.5 eV of the Fermi level it is lowest (0.24) at +0.45 eV."]}, "run_times": {"this_property": ["Our DFT code, r²SCAN single point with density of states, 2 runs (5 atoms, 8×8×8 k-mesh, 15×15×15 k-mesh for the density of states): 50 to 55 s each on 4 vCPUs (AMD EPYC).", "Of these, the runs added for the analysis of the shells (methods run: r²SCAN) used 3.7 vCPU-minutes.", "Of these, the runs added for the analysis of the Fermi level (methods run: r²SCAN) used 3.3 vCPU-minutes.", "A calculation may also rest on runs that weren't added for it."]}}